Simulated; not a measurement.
{"formula": "CuMn2S4", "space_group": "Fd-3m", "property": "band gap", "method": {"name": "HSE06, without phonons or spin–orbit coupling", "program": "dft", "known_error": "In our tests HSE06 and r²SCAN disagreed on which magnets are half-metals, as on Co₂MnSi and Co₂FeSi, and we have no test of one spin's gap against measurement."}, "notes": ["HSE06 exaggerates a metal's splitting of the spins, and can make a half-metal of one that really has no such gap, or no moments.", "The calculation keeps the crystal's symmetry, so it could miss a gap that needs orbitals or charges to order, or atoms to pair.", "The remaining notes are on the crystal's structure and ground state.", "Without a U, r²SCAN can turn an insulating sulfide or selenide with moments into a metal, as r²SCAN did GaV₄S₈ in our tests, though most such metals had no gap in HSE06 either.", "r²SCAN can give a metal moments that are too large, or that the real one lacks, and can choose the wrong order."], "structure": {"origin_choice": 2, "cell": {"a": 9.895}, "sites": [["Cu", "8a", 0.125, 0.125, 0.125], ["Mn", "16d", 0.5, 0.5, 0.5], ["S", "32e", 0.2568, 0.2568, 0.2568]], "relaxed_in": "r²SCAN", "starting_structure": "a calculated one, made by putting other elements into a structure from the Materials Project or the Crystallography Open Database and relaxing it with the learned potential PET-OMat"}, "values": {"band_gap_eV": 0.0, "gap_of_one_spin_eV": 1.63}, "ground_state": {"method": "r²SCAN", "program": "dft", "energy_above_hull_meV_per_atom": 0, "band_gap_eV": 0.0, "magnetic_order": "ferromagnetic"}, "notes_on_the_results": {"notes": ["It is a half-metal in HSE06: the minority spin has a gap of 1.63 eV, with the Fermi level about 0.6 eV above the gap's lower edge.", "In r²SCAN it is a half-metal too."]}, "run_times": {"this_property": ["HSE06 single point with band energies, 2 runs (14 atoms, 4×4×4 k-mesh, bands at 3 k-points, spin-polarised): 2.2 to 2.5 min each on 16 vCPUs (AMD EPYC).", "PBEsol+U single point, 6 runs (14 atoms, 16 k-points, spin-polarised): 4 to 9 s each on 4 vCPUs, summing to 41 s.", "PBEsol+U search for the lowest filling of the orbitals (14 atoms, 16 k-points, spin-polarised, light settings): 7 s on 4 vCPUs (Intel Xeon Platinum 8488C).", "Together these used 79 vCPU-minutes."]}}